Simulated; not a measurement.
{"series": "Selective deposition: Co(iPr-amd)₂ [bis(N,N'-diisopropylacetamidinato)cobalt] on a layer of each inhibitor on bare TiN(100)", "what_changes": "the inhibitor", "about": "These values are gathered from the members' own records, and the series may have further members that aren't given here. A pair of members is compared in the methods that have both. The methods disagree on it if two put it in opposite orders, each by more than any stated margin, and it's otherwise too close to tell if one is within that margin. Signs are counted likewise. A percentage is null where the mean size is within the margin. Agreement between methods doesn't show that they're right.", "quantities": [{"quantity": "the whole precursor's adsorption energy on the full layer, in eV", "methods_and_checks": ["Plane-wave PAW DFT on slabs in the DFT code. Learned potentials proposed the structures, r²SCAN+rVV10 converged them, and any other method is a single point on those. Energies have no zero-point terms. Each member has the fastest of its searched reactions, by transition-state theory at 250 °C and 10 Pa, so the sort can change along the series. A product can fall back until its by-product leaves, or until a further step uses it up, which is assumed to take a second. An H atom that splits off an arriving molecule on a metal is assumed not to return. The layer is one packing in a small periodic cell, on an ideal slab, and a missing molecule repeats in every cell. A real layer has a range of gaps, and boundaries and dirt, and can spread aside to make room. A co-reactant can also change it, as by hydrolysing a silane's remaining ligands. So these numbers don't say whether a real film grows. No barrier in a layer has been checked against a measurement. Forty cases on layers were searched again, from another seed and with twice the effort. In r²SCAN+rVV10, 76 bound states moved by 0.06 eV on average (5% of the binding), and three were lower by 0.2 to 0.9 eV. 126 reactions' tops moved by 0.15 eV (13% of their mean distance from the gas's level): 12 were lower by 0.2 to 1.3 eV, and 14 higher by 0.2 to 1.0. So the fastest rate at 250 °C moved over a hundredfold on 17 of 75 faces. Both searches share their potentials and their rules for sites, and can miss the same path. These are calculated steps on ideal slabs, and no forecast of whether or where a film grows, even where the methods agree. A rule that we built on such steps called 22 of 50 published cases of selective deposition rightly (44%), where always saying “no selectivity” gets 25."], "members": [{"member": "aniline", "r²SCAN+rVV10": -0.75, "rev-vdW-DF2": -0.68, "optB88-vdW": -1.03}]}, {"quantity": "the energy of the fastest reaction's top on the full layer, from the reactants, in eV"}, {"quantity": "the whole precursor's adsorption energy on the layer with one molecule missing, in eV", "methods_and_checks": ["Plane-wave PAW DFT on slabs in the DFT code. Learned potentials proposed the structures, r²SCAN+rVV10 converged them, and any other method is a single point on those. Energies have no zero-point terms. Each member has the fastest of its searched reactions, by transition-state theory at 250 °C and 10 Pa, so the sort can change along the series. A product can fall back until its by-product leaves, or until a further step uses it up, which is assumed to take a second. An H atom that splits off an arriving molecule on a metal is assumed not to return. The layer is one packing in a small periodic cell, on an ideal slab, and a missing molecule repeats in every cell. A real layer has a range of gaps, and boundaries and dirt, and can spread aside to make room. A co-reactant can also change it, as by hydrolysing a silane's remaining ligands. So these numbers don't say whether a real film grows. No barrier in a layer has been checked against a measurement. Forty cases on layers were searched again, from another seed and with twice the effort. In r²SCAN+rVV10, 76 bound states moved by 0.06 eV on average (5% of the binding), and three were lower by 0.2 to 0.9 eV. 126 reactions' tops moved by 0.15 eV (13% of their mean distance from the gas's level): 12 were lower by 0.2 to 1.3 eV, and 14 higher by 0.2 to 1.0. So the fastest rate at 250 °C moved over a hundredfold on 17 of 75 faces. Both searches share their potentials and their rules for sites, and can miss the same path. These are calculated steps on ideal slabs, and no forecast of whether or where a film grows, even where the methods agree. A rule that we built on such steps called 22 of 50 published cases of selective deposition rightly (44%), where always saying “no selectivity” gets 25."], "members": [{"member": "aniline", "r²SCAN+rVV10": -0.84, "rev-vdW-DF2": -0.68, "optB88-vdW": -1.07}]}, {"quantity": "the energy of the fastest reaction's top on the layer with one molecule missing, from the reactants, in eV"}]}